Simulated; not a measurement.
{"formula": "BaP2TeO8", "space_group": "R32", "property": "refractive index and optical absorption", "method": {"name": "r²SCAN by independent particles, moved to HSE06's gap, without excitons, local fields, phonons or spin–orbit coupling", "program": "dft", "known_error": "In our tests on 54 crystals with direct gaps over 1.2 eV, it missed the refractive index measured below the gap by 3% on average, while Abbe numbers were about a quarter too high, and absorption near the edge was often only half the measured."}, "notes": ["If p, d or f levels of Te form a band edge, spin–orbit coupling mixes them, which can brighten a weak or forbidden transition, though not one that parity forbids.", "Coordinates of k are in the reciprocal axes of the conventional cell.", "The remaining notes are on the crystal's structure and ground state.", "The gap in r²SCAN is typically 20 to 30% too narrow, by our tests.", "With spin–orbit coupling a gap in r²SCAN is usually too narrow, so it needn't be nearer the real one than the gap without."], "caution": "Some of these results are doubtful; see the notes after them.", "values": {"refractive_index_at_long_wavelengths": 1.91, "electronic_permittivity": 3.66, "refractive_index_at_589_nm": 1.97, "refractive_index_at_589_nm_by_polarisation": {"across c": 1.95, "along c": 1.99}, "birefringence_at_long_wavelengths": 0.048, "birefringence_at_589_nm": 0.042, "abbe_number": 22, "onset_of_direct_absorption_at_1_per_μm_eV": 4.51, "onset_above_band_gap_eV": 0.12, "onset_of_direct_absorption_at_10_per_μm_eV": 4.51, "direct_absorption_at_589_nm_per_μm": 0, "efficiency_of_an_ideal_solar_cell_0.5_μm_thick_by_direct_absorption_percent": 0.0}, "structure": {"cell": {"a": 4.898, "c": 23.916}, "sites": [["Ba", "3a", 0, 0, 0], ["P", "6c", 0, 0, 0.2465], ["Te", "3b", 0, 0, 0.5], ["O", "6c", 0, 0, 0.3098], ["O", "18f", 0.0156, 0.3064, 0.2251]], "relaxed_in": "r²SCAN", "starting_structure": "a calculated one from the Alexandria database"}, "ground_state": {"method": "r²SCAN", "program": "dft", "energy_above_hull_meV_per_atom": 79, "magnetic_order": "none"}, "notes_on_the_results": {"notes": ["Every transition is moved up by 0.81 eV, which makes the least direct gap 4.51 eV, as in HSE06. The band gap in HSE06 is 4.39 eV, and without phonons nothing is absorbed between the two.", "The transition across r²SCAN's least direct gap, at a point near k = (0, 0.15, 0.67), is weak: its Kane energy 2|p|²/m is 0.80 eV, as a mean over polarisations (1.2 across c and 0.00 along c). The first transition at that point whose mean Kane energy is 1 eV or more lies 1.74 eV higher. But absorption is strong just above that gap, so the transition across the least direct gap doesn't describe the edge.", "The polarisations' onsets lie close together: their spread, from where one reaches 1 per μm to where all do, is 0.05 eV.", "Up to 12 eV, the mean ε₂, smoothed by 0.1 eV, has 7 peaks, of which the lowest in energy and the most prominent are 7.3 at 4.6 eV, 6.2 at 6.4 eV, 3.8 at 7.6 eV and 2.5 at 9.6 eV.", "Spin–orbit coupling, which is left out, narrows the least direct gap by 0.35 eV, and may move the onsets by as much.", "The onsets share the error of HSE06's gap. In our tests on crystals other than halides to which it gave 4 to 6 eV, HSE06 missed 14 measured band gaps by 0.4 eV on average, nearly always too narrow, and 28 edges of absorption by as much, either way."]}, "run_times": {"this_property": ["HSE06 single point with band energies (12 atoms, 32 k-points, bands at 2 k-points): 18 s on 16 vCPUs (AMD EPYC).", "r²SCAN single point with independent-particle optics (12 atoms, 108 k-points, 84 bands, k·p interpolation between the k-points): 26 s on 4 vCPUs (AMD EPYC).", "r²SCAN single point with independent-particle optics (12 atoms, 108 k-points, 1 k-point for the optics, 27 empty bands): 14 s on 4 vCPUs (AMD EPYC).", "Together these used 7.5 vCPU-minutes."]}}